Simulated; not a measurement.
{"formula": "ZnTe", "space_group": "P6_422", "property": "core-level shift in X-ray photoemission", "of": {"line": "Te 3d", "reference": "NiTe₂, in space group 164"}, "method": {"name": "r²SCAN without spin–orbit coupling, with a core electron taken out of one atom in a supercell of 54 atoms, and the valence electrons relaxed (ΔSCF). Our own script subtracts the reference crystal's result", "program": "VASP 6.6.1, with our DFT code and pydefect 0.10.1 for a charged supercell's images", "known_error": "In our tests on 31 lines of mostly covalent crystals with a gap and no oxygen or halogen, it missed the measured shifts by 0.3 eV on average, usually too high, and by about 0.9 in diamond, AlN and ZnS, while in ionic oxides most shifts were about 1 eV too high."}, "notes": ["The hole leaves the supercell charged. The screening part includes a correction of +0.17 eV for its periodic images, with the electrons' permittivity of 10.0 to 12.6 that our DFT code gives in r²SCAN.", "Counted from the valence band's top, as the known error's measurements of such crystals are too, a shift tells as much of that top as of the atom's charge. Counted from the Fermi level, as most spectra are, the line would lie higher by up to that top's real distance from the conduction band. The top is r²SCAN's, whose error differs between kinds of state, so a small shift between two crystals with unlike tops may be the functional's.", "If the valence band's top is mainly of the p states of Te, spin–orbit coupling would raise it, and the shift with it, by tenths of an eV.", "A positive shift is a higher binding energy than the reference's. The initial-state part is from the level's depth in the ground state, and the screening part is positive where the hole is screened less well than in the reference. Satellites, vibrations and surfaces are left out.", "The level's depth is from the crystal's own cell, and the screening part from two runs of the supercell with the same settings, with the hole and without. There the hole's atom is a species of its own, and the others may have softer PAW files.", "The reference was calculated at its measured structure.", "The remaining notes are on the crystal's structure and ground state.", "Without spin–orbit coupling, a narrow gap in r²SCAN+rVV10 of a compound of Sb, Te, Hg or Tl can be too wide as well as too narrow.", "With spin–orbit coupling a gap in r²SCAN+rVV10 is usually too narrow, so it needn't be nearer the real one than the gap without."], "values": {"binding_energy_from_the_valence_band_top_eV": 572.48, "binding_energy_shift_eV": -0.14, "initial_state_part_eV": -0.96, "screening_part_eV": 0.81, "counted_from": "the valence band's top", "reference_counted_from": "the Fermi level"}, "structure": {"cell": {"a": 4.272, "c": 9.674}, "sites": [["Zn", "3c", 0.5, 0, 0], ["Te", "3d", 0.5, 0, 0.5]], "relaxed_in": "r²SCAN+rVV10", "starting_structure": "a calculated one from the Materials Project"}, "ground_state": {"method": "r²SCAN+rVV10", "program": "our DFT code", "energy_above_hull_meV_per_atom": 141, "magnetic_order": "none"}, "notes_on_the_results": {"notes": ["The remaining notes are on the crystal's structure and ground state.", "The crystal's relaxation began in space group P3_121 with 6 atoms in the primitive cell, and ended within 0.03 Å of the higher symmetry of space group P6_422.", "The crystal lies 141 meV per atom above another structure of this formula, a measured one (COD 1540181) in space group F-43m."]}, "run_times": {"this_property": ["Our DFT code, r²SCAN DFPT permittivity and Born charges with their ground state (6 atoms, 243 k-points, further k-points of its own for the field's response): 26 s on 16 vCPUs (AMD EPYC).", "pydefect, image-charge correction: 1 s on 4 vCPUs (AMD EPYC).", "Its runs, timed or not, include those on its reference."]}}